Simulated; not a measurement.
{"material": "amorphous Cu₅₅Fe₂₁Al₁₉P₅", "nominal_atomic_percent": {"Al": 19.0, "Cu": 55.0, "Fe": 21.0, "P": 5.0}, "how_its_cells_were_made": "The learned potential PET-OMat-S 1.0 cooled 6 melts of about 100 atoms (starting temperature 1500 to 1700 K) at 16 to 56 K/ps, with its pressure corrected to DFT's, to 45% of their starting temperature, and then to 300 K in a few ps. VASP, in r²SCAN at one k-point, with collinear spin from a ferromagnetic start, then relaxed each glass's atoms and volume at 0 K. So fast a quench leaves more disorder than a real glass has, and the composition may really crystallise or unmix.", "cell": "Number 4 of 5. One cell's values scatter about the glass's.", "atoms_in_the_cell": {"Al": 19, "Cu": 56, "Fe": 21, "P": 5}, "structure": {"method": "A learned potential's quench, relaxed in r²SCAN by VASP.", "cubic_cell_side_angstrom": 10.771, "positions_angstrom": {"Al": [[9.93, 2.48, 10.61], [2.14, 10.2, 0.93], [7.09, 2.88, 4.8], [7.78, 9.49, 4.35], [2.87, 3.13, 5.45], [3.43, 3.79, 0.32], [0.22, 6.73, 0.9], [8.85, 6.09, 8.14], [5.5, 0.57, 7.83], [6.37, 6.89, 9.58], [4.06, 0.82, 2.6], [8.03, 1.88, 1.53], [3.27, 9.99, 9.05], [4.13, 7.8, 5.37], [7.06, 2.08, 9.79], [9.35, 2.19, 6.14], [8.28, 6.05, 4.02], [10.63, 2.83, 2.5], [6.71, 6.49, 1.69]], "Cu": [[6.04, 5.13, 4.52], [6.34, 7.55, 4.4], [6.32, 0.19, 0.7], [7.23, 3.99, 2.55], [0.88, 5.94, 8.03], [2.49, 3.05, 2.83], [6.42, 9.18, 6.69], [3.23, 9.32, 3.12], [6.79, 4.59, 8.48], [8.14, 7.49, 6.13], [9.06, 9.8, 6.55], [7.31, 8.69, 0.41], [0.71, 8.73, 2.52], [4.91, 4.79, 2.17], [1.54, 0.57, 3.08], [1.24, 4.7, 4.33], [10.68, 6.37, 3.32], [5.94, 9.59, 9.4], [3.66, 5.16, 4.21], [4.88, 2.98, 3.7], [8.28, 10.21, 2.03], [2.35, 7.99, 7.49], [9.31, 5.08, 1.82], [2.2, 7.14, 3.74], [10.07, 8.35, 4.7], [4.17, 0.86, 10.64], [10.52, 7.98, 7.24], [0.83, 4.21, 0.85], [10.23, 5.17, 9.91], [9.48, 3.95, 4.31], [8.87, 7.78, 2.29], [10.03, 5.97, 5.79], [10.09, 9.01, 0.39], [4.73, 7.99, 7.92], [9.09, 3.56, 8.34], [7.3, 0.59, 5.77], [8.64, 6.77, 10.67], [5.52, 2.47, 1.25], [2.61, 0.65, 5.2], [0.7, 3.34, 9.1], [3.78, 9.95, 6.66], [2.45, 5.47, 2.03], [7.71, 0.09, 8.23], [8.12, 4.18, 10.72], [7.94, 4.69, 6.26], [4.47, 7.2, 2.79], [0.08, 0.15, 5.42], [8.09, 8.4, 8.66], [7.08, 2.45, 7.33], [0.66, 2.35, 4.7], [2.02, 5.67, 10.12], [6.0, 6.31, 6.75], [1.11, 8.37, 9.62], [1.75, 9.08, 5.24], [5.13, 9.97, 4.61], [5.81, 4.52, 10.7]], "Fe": [[10.44, 0.57, 1.41], [6.5, 0.92, 3.3], [2.71, 3.91, 7.95], [8.8, 0.2, 10.4], [3.33, 5.69, 6.58], [4.99, 1.47, 5.57], [9.86, 1.19, 8.34], [8.94, 1.34, 3.8], [0.8, 0.44, 9.79], [1.65, 1.88, 0.78], [0.45, 3.99, 6.65], [1.11, 1.78, 7.14], [5.07, 3.83, 6.58], [4.35, 5.49, 8.8], [1.17, 10.21, 7.56], [5.99, 9.21, 2.48], [3.44, 1.6, 7.43], [4.32, 6.4, 0.43], [2.49, 7.76, 1.09], [4.49, 8.95, 0.56], [4.83, 2.94, 8.93]], "P": [[3.3, 7.52, 9.63], [10.02, 9.69, 8.82], [10.12, 10.25, 3.4], [2.55, 2.05, 9.4], [1.36, 6.73, 5.81]]}}, "density": {"method": "The volume that VASP's r²SCAN gave after the learned potential's quench.", "known_error": "Against 31 measured amorphous metals it was 3% high on average, and its root-mean-square error in a change was 9%.", "g_per_cm3": 7.17}}